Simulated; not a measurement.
{"formula": "PdCrO2", "space_group": "R-3m", "property": "Raman spectrum", "method": {"name": "harmonic modes at Γ, from force constants by displacements in r²SCAN+U", "program": "The DFT code, with our own scripts for the modes and their symmetries", "known_error": "In our tests on 8 metals, half of 23 measured Raman lines were met within 2.1%, but three were 13 to 15% off."}, "notes": ["Only a few kinds of bond are examined in naming a mode's motion, so it may also stretch others.", "The lines' areas aren't calculated.", "The magnetic order has less symmetry than the atoms, and the modes are averaged over its domains, so any splitting that it causes is left out.", "Scattering by magnons is left out.", "The k-points can move a metal's low modes far: in our tests a denser mesh raised one by half in one metal, and made a large imaginary one real in another.", "The remaining notes are on the crystal's structure and ground state.", "A non-collinear magnetic order, of which none was calculated, may be lower.", "r²SCAN+U can choose the wrong magnetic order, or give one to a crystal that really has none."], "caution": "Some of these results are doubtful; see the notes after them.", "structure": {"cell": {"a": 2.929, "c": 18.145}, "sites": [["Pd", "3a", 0, 0, 0], ["Cr", "3b", 0, 0, 0.5], ["O", "6c", 0, 0, 0.1106]], "relaxed_in": "r²SCAN+U (U = 1 eV on Cr)", "starting_structure": "a calculated one from the Materials Project"}, "values": {"lines_allowed_by_symmetry": 2, "strongest_line_cm-1": null, "strongest_line_percent_of_area": null, "strongest_line_efficiency_1e-9_per_cm_per_sr": null, "total_efficiency_1e-9_per_cm_per_sr": null, "lines": [{"frequency_cm-1": 476, "symmetry": "Eg", "kinetic_energy_and_motion": "O 100%; stretches Cr–O"}, {"frequency_cm-1": 695, "symmetry": "A1g", "kinetic_energy_and_motion": "O 100%; stretches Pd–O and Cr–O"}], "optical_modes_by_where_symmetry_allows_them": {"Raman": "A1g + Eg", "infrared": "2A2u + 2Eu"}}, "ground_state": {"method": "r²SCAN+U", "program": "dft", "energy_above_hull_meV_per_atom": 0, "magnetic_order": "antiferromagnetic"}, "notes_on_the_results": {"notes": ["In r²SCAN+U the crystal has no gap, so any laser would be in resonance.", "A separate calculation of its harmonic spectrum, by frozen waves, found no imaginary mode at its own wavevectors.", "The remaining notes are on the crystal's structure and ground state.", "In its magnetic order, a distortion strains the crystal by up to 0.4% and shifts atoms by up to 0.02 Å, which is averaged out in the structure that is given.", "The crystal comes out as a metal with its U, which suits insulators: a U favours moments, and an order of charges or orbitals that would open a gap can be missed."]}, "run_times": {"this_property": ["r²SCAN+U finite-difference Γ-point phonons with their ground state (16 atoms, 490 k-points, spin-polarised): 60 min on 16 vCPUs (Intel Xeon)."]}}